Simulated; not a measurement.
{"formula": "FeTe2", "space_group": "Pa-3", "property": "electric field gradients and quadrupole couplings", "method": {"name": "r²SCAN", "program": "dft", "known_error": "In our tests on 74 crystals, none a known magnet or with a U, 83 quadrupole couplings lay typically 10% from the measured ones, but small ones can be far off, and in four salts with nearly degenerate d orbitals Fe's Mössbauer splittings were mostly 1.6 to 3 times too large."}, "notes": ["The gradients are for atoms at rest. Vzz is the tensor's principal value of largest size.", "Spin–orbit coupling is left out, which can move the gradients at and beside Te. In our tests it moved some heavy elements' by next to nothing, and Bi's in Bi₂Se₃ by over half.", "The gradients are those of the magnetic state, whose order, uneven filling of the orbitals or slight distortion can give a site a gradient or an asymmetry that the structure's symmetry forbids. Where it makes a site's atoms differ, the largest is given.", "The remaining notes are on the crystal's structure and ground state.", "r²SCAN can give a metal moments that are too large, or that the real one lacks, and can choose the wrong order."], "caution": "Some of these results are doubtful; see the notes after them.", "values": {"sites": {"Fe": {"Vzz_1e21_V_per_m2": 10.3, "asymmetry": 0.03, "Vzz_axis": "at 84° to its shortest bond (to Te)"}, "Te": {"Vzz_1e21_V_per_m2": 46.7, "asymmetry": 0.01}}}, "measured": ["Measured on FeTe2 (Pnnm): field gradient asymmetry 0.2 (for Fe, give or take 0.1, at 4.2 K, by Mössbauer spectroscopy in a field, on a polycrystal)."], "structure": {"cell": {"a": 6.667}, "sites": [["Fe", "4a", 0, 0, 0], ["Te", "8c", 0.3775, 0.3775, 0.3775]], "relaxed_in": "r²SCAN", "starting_structure": "a calculated one from the Materials Project"}, "ground_state": {"method": "r²SCAN", "program": "dft", "energy_above_hull_meV_per_atom": 47, "magnetic_order": "antiferromagnetic"}, "notes_on_the_results": {"notes": ["Among the atoms of Fe, Vzz lies along 4 different directions.", "By Löwdin's projections, Fe's d orbitals hold 6.58 electrons, and dxy + dx²−y² − (dxz + dyz)/2 − dz² is +0.48, with z along the axis of Vzz. These counts move charge from anions to cations, so they compare only between sites with like neighbours, and to about 0.03 electron. A positive imbalance makes Vzz more positive, but uneven p orbitals, which aren't counted, often outweigh it.", "At Te, a coarser mesh of k-points may change the gradient by up to a quarter, or by 0.04 × 10²¹ V/m² where it is small.", "The remaining notes are on the crystal's structure and ground state.", "Another structure of this formula, one from the Materials Project in space group Pnnm, lies 23 meV per atom below the crystal.", "In its magnetic order, a distortion strains the crystal by up to 0.4% and shifts atoms by up to 0.03 Å, which is averaged out in the structure that is given."]}, "run_times": {"this_property": ["r²SCAN single point with electric field gradients, 2 runs (12 atoms, spin-polarised): 48 s (288 k-points) and 2.9 min (640 k-points) on 16 vCPUs (AMD EPYC).", "r²SCAN single point (12 atoms, 288 k-points, spin-polarised): 90 s on 16 vCPUs (AMD EPYC).", "Together these used 84 vCPU-minutes."]}}